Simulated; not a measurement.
{"formula": "Sr2Ru0.733Rh0.267O4", "space_group": "I4/mmm", "property": "random alloy", "of": {"alloy": "Sr2Ru1-xRhxO4", "x": 0.267}, "method": {"name": "r²SCAN on a special quasirandom cell of 105 atoms, at 0 K and without the entropy of mixing", "program": "The DFT code, and icet 4.0 for the arrangement", "known_error": "We have no test on such alloys, and in our tests on eight alloys of two metals, the mixing energy missed the measured or fitted one by 17 meV per atom on average, and by 48 in Cu–Au."}, "notes": ["In our tests two codes' mixing energies differed by up to 1.3 meV per atom, which here would be 0.05 eV in the interaction parameter.", "In our tests on metals, r²SCAN made strong magnets' moments 14% too large on average, and gave moments to many that have no magnetic order, which can also shift a mixing energy.", "Without a U, r²SCAN's gap in a compound with moments on an open d shell can be several times too narrow, or missing.", "The cell holds only 4 Rh atoms, so it is a rough stand-in for a random alloy.", "The distances are means over each shared site's 6 nearest atoms.", "The formation energy is relative to fcc Sr (ferromagnetic in r²SCAN, unlike the real metal; the moments lower that metal by about 8 meV per Sr atom), hcp Ru, fcc Rh and O₂ molecules."], "caution": "Some of these results are doubtful; see the notes after them.", "structure": {"cell": {"a": 3.888, "c": 12.74}, "sites": [["Sr", "4e", 0, 0, 0.3533], [{"Ru": 0.733, "Rh": 0.267}, "2a", 0, 0, 0], ["O", "4c", 0, 0.5, 0], ["O", "4e", 0, 0, 0.1609]], "relaxed_in": "r²SCAN", "starting_structure": "one between the relaxed Sr2RuO4 and Sr2RhO4, both begun in the structure of Sr2RuO4, which is a measured one from the Crystallography Open Database"}, "values": {"mixing_energy_meV_per_atom": -17.8, "interaction_parameter_eV_per_shared_site": -0.636, "formation_energy_eV_per_atom": -2.332, "net_spin_moment_μB_per_atom": 0.25, "mean_sizes_of_spin_moments_in_atomic_spheres_μB": {"Ru": 1.19, "Rh": 0.21, "O": 0.1}, "density_g_per_cm3": 5.88, "volume_Å3_per_atom": 13.75, "volume_above_vegards_law_percent": 0.4, "mean_nearest_neighbour_distances_Å": {"Ru–O": 1.97, "Rh–O": 2.02}}, "ground_state": {"method": "r²SCAN", "program": "dft", "energy_above_hull_meV_per_atom": 0}, "notes_on_the_results": {"notes": ["Those differ slightly, which adds to the error of any difference between the runs, and can by itself fail a check.", "By a learned potential, Sr2RuO4 would distort in this structure and gain 2 meV per atom. Its energy and volume leave that out, while the alloy's cell was free to distort, so the mixing energy may be too low, and the departure from Vegard's law may be the distortion's.", "By a learned potential, Sr2RhO4 would distort in this structure and gain 15 meV per atom. Its energy and volume leave that out, while the alloy's cell was free to distort, so the mixing energy may be too low, and the departure from Vegard's law may be the distortion's.", "Among measured and predicted phases the hull is of Sr10RhRu4O20 (I4/m) and Sr6RhRu2O12 (C2/m), and lies 17 meV per atom below the end members in this structure, from which the mixing energy is taken. The alloy lies below that hull.", "The mixing energy takes the end members on the cell's own k-points, and would be −17.7 meV per atom with them on their usual meshes. In our tests on small cells of metals, the k-points left errors of up to 4 meV per atom in the mixing energy.", "The cell's spins were started in the ferromagnetic order that was found for Sr2RuO4, but any on Rh as they lie in Sr2RhO4. No other start was tried, so a lower state may exist, and a real alloy's spins may be disordered. The mixing energy is taken from each end member's own lowest state, which for Sr2RhO4 is ferromagnetic.", "Spin–orbit coupling is left out, though it is strong on Rh and Ru, and can change or remove the moments, and with them the order and any gap.", "The structure is the supercell's average, in Sr2RuO4's symmetry, and the atoms lie up to 0.36 Å from its sites. A learned potential took the relaxation's first steps, and DFT finished it."]}, "run_times": {"this_property": ["r²SCAN single point, 7 runs: from 3 s (7 atoms, 288 k-points, light settings) to 15 s (14 atoms, 144 k-points, spin-polarised, light settings) on 4 vCPUs (AMD EPYC), summing to 57 s.", "r²SCAN single point, 5 runs (spin-polarised): from 10 s (14 atoms, 144 k-points, light settings) to 59 s (28 atoms, 400 k-points) on 16 vCPUs (AMD EPYC), summing to 1.8 min.", "r²SCAN relaxation, 3 runs (spin-polarised): from 7 s (7 atoms, 972 k-points, 5 steps) to 34 s (28 atoms, 120 k-points, 5 steps) on 16 vCPUs (AMD EPYC), summing to 49 s.", "r²SCAN single point with band energies, 2 runs (7 atoms, 1,600 k-points, spin-polarised): 11 s (bands at 7 k-points) and 14 s (bands at 210 k-points) on 16 vCPUs (AMD EPYC).", "The learned potential PET-MAD, first guess at the structure, which DFT may not use (7 atoms): 9 s on 4 vCPUs (AMD EPYC).", "r²SCAN single point, 11 runs: from 6 s (7 atoms, 100 k-points, spin-polarised) to 21 s (7 atoms, 972 k-points, spin-polarised) on 4 vCPUs (AMD EPYC), summing to 2.0 min.", "r²SCAN single point, 6 runs (spin-polarised): from 5 s (14 atoms, 144 k-points, light settings) to 35 s (7 atoms, 1,200 k-points) on 16 vCPUs (AMD EPYC), summing to 1.8 min.", "r²SCAN single point (105 atoms, 80 k-points, spin-polarised): 7.9 min on 32 vCPUs (AMD EPYC).", "r²SCAN relaxation, 4 runs (spin-polarised): from 9 s (7 atoms, 400 k-points, 5 steps) to 12 min (105 atoms, 36 k-points, 7 steps) on 16 vCPUs (AMD EPYC), summing to 13 min.", "r²SCAN single point (14 atoms, 128 k-points, spin-polarised, light settings): 71 s on 16 vCPUs (AMD EPYC).", "r²SCAN single point with band energies (7 atoms, 972 k-points, bands at 210 k-points, spin-polarised): 13 s on 16 vCPUs (AMD EPYC).", "r²SCAN single point with band energies, 5 runs (105 atoms, 80 k-points, spin-polarised): from 7.5 min (bands at 15 k-points) to 14 min (bands at 64 k-points) on 32 vCPUs (AMD EPYC), summing to 57 min.", "The learned potential PET-OMat, relaxations of the shaken end members, with the choice of their supercell (105 atoms): 92 s on 4 vCPUs (AMD EPYC).", "icet and the learned potential PET-OMat, search for a special quasirandom structure, and its relaxation to start DFT from (105 atoms): 57 s on 4 vCPUs (AMD EPYC).", "Together these used 40 vCPU-hours.", "Its runs, timed or not, include those on its pure end members."]}}